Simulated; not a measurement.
{"formula": "C28H30O2S2", "space_group": "P-1", "property": "relaxed structure and formation energy", "method": {"name": "r²SCAN+rVV10", "program": "dft", "known_error": "On molecular and organic crystals with hydrogen in our tests, none with a Hubbard U, it put 14 formation energies 0.1 eV per atom below their measured enthalpies, and made volumes 5% too small, on average. Its competing phases and elements may have used any of our builds. Put on one zero, their energies agreed within 0.13 meV per atom in nine of ten, but about one magnetic run in fifty ended in another state."}, "notes": ["The hull is built from a list of measured and predicted phases of these elements, in the same method. Most of those were relaxed by a learned potential and then loosely by DFT, which in a few left the potential's cell as it was.", "The formation energy leaves out zero-point energy, which matters with so much hydrogen.", "The cohesive energy is relative to free atoms, and not to free molecules.", "An organic compound can lie far above the hull and still keep, since its bonds change only over high barriers.", "The groups are judged by their atoms' distances, and leave out bonds to metals.", "A label such as C1 counts that element's sites, in the structure's order.", "The formation energy is relative to graphite, H₂ molecules, O₂ molecules and orthorhombic S₈.", "Our list of phases has no other structure of this formula, so none was compared."], "caution": "Some of these results are doubtful; see the notes after them.", "values": {"formation_energy_eV_per_atom": -0.101, "energy_above_hull_meV_per_atom": 138, "cohesive_energy_eV_per_atom": 4.9, "band_gap_eV": 0.73, "gap_is_direct": false, "least_direct_gap_eV": 0.89, "density_g_per_cm3": 1.35, "volume_Å3_per_atom": 9.18, "magnetic_order": "none", "covalent_groups_of_non_metals_per_formula_unit": {"C28H30O2S2": 1}, "dimensions_of_bonding": 0, "is_polar": false, "nearest_neighbours_Å": {"C–H": 1.08, "C–O": 1.22, "C–C": 1.37, "C–S": 1.7}, "neighbours": {"C1": "1 O at 1.22 Å and 2 C at 1.48 and 1.51 Å", "C2, C9 and C13": "3 C at 1.38 to 1.51 Å", "C3": "3 H at 1.09 Å and 1 C at 1.52 Å", "C4, C5, C10, C11 and C12": "2 H at 1.09 to 1.10 Å (106° apart) and 2 C at 1.49 to 1.53 Å (C–C–C 112 to 114°)", "C6 and C7": "2 C at 1.37 to 1.49 Å (112 to 128° apart) and 1 S at 1.70 to 1.75 Å", "C8 and C14": "1 H at 1.08 to 1.09 Å and 2 C at 1.37 to 1.41 Å (C–C–C 112 to 117°)", "H1, H2, H3, H4, H5, H6, H7, H8, H9, H10, H11, H12, H13, H14 and H15": "1 C at 1.08 to 1.10 Å", "O": "1 C at 1.22 Å", "S": "2 C at 1.70 and 1.75 Å (92° apart)"}, "lowest_mixture_of_other_formulas": [{"formula": "CH4", "space_group": "I-43m", "share_of_atoms": 0.524, "formation_energy_eV_per_atom": -0.258, "structure_is_from": "the Materials Project"}, {"formula": "C", "share_of_atoms": 0.347}, {"formula": "H2O", "space_group": "R-3", "share_of_atoms": 0.097, "formation_energy_eV_per_atom": -1.067, "structure_is_from": "the Materials Project"}, {"formula": "S", "share_of_atoms": 0.032}], "energy_above_that_mixture_meV_per_atom": 138}, "measured": ["Measured at an unlisted temperature: a = 5.118 Å, b = 7.873 Å, c = 15.815 Å, α = 85.15°, β = 88.00° and γ = 76.37° (Tian et al., Journal of Materials Chemistry, 2010; COD 7212926). The relaxed volume is 7.8% smaller. In the measured cell, the relaxed fractional coordinates put every atom but H within 0.15 Å of its measured place, and every H within 0.32 Å. A measured place of H is often rough, above all where it was found with X-rays, which hardly see H and put it too near the atom that it is bonded to.", "Measured: volume 9.95 Å³/atom (293 K, diffraction)."], "structure": {"cell": {"a": 4.988, "b": 7.679, "c": 15.224, "alpha": 88.31, "beta": 88.07, "gamma": 77.56}, "sites": [["C", "2i", 0.0224, 0.2652, 0.4724], ["C", "2i", 0.0519, 0.1723, 0.5589], ["C", "2i", 0.1375, 0.1668, 0.9562], ["C", "2i", 0.1344, 0.7482, 0.7892], ["C", "2i", 0.1389, 0.4568, 0.8728], ["C", "2i", 0.1802, 0.7601, 0.3902], ["C", "2i", 0.1642, 0.0111, 0.6878], ["C", "2i", 0.2478, 0.0422, 0.6031], ["C", "2i", 0.2515, 0.606, 0.522], ["C", "2i", 0.309, 0.297, 0.9218], ["C", "2i", 0.3085, 0.877, 0.7527], ["C", "2i", 0.3052, 0.591, 0.8395], ["C", "2i", 0.3716, 0.6225, 0.4379], ["C", "2i", 0.375, 0.4845, 0.5853], ["H", "2i", -0.0256, 0.2314, 1.0017], ["H", "2i", -0.0316, 0.8195, 0.8324], ["H", "2i", -0.0311, 0.5232, 0.9159], ["H", "2i", 0.0336, 0.7006, 0.7348], ["H", "2i", 0.0378, 0.1163, 0.9024], ["H", "2i", 0.0423, 0.4095, 0.8171], ["H", "2i", 0.2608, 0.052, 0.9908], ["H", "2i", 0.2756, 0.4736, 0.6491], ["H", "2i", 0.3811, 0.9429, 0.8074], ["H", "2i", 0.4018, 0.6397, 0.8949], ["H", "2i", 0.4098, 0.3445, 0.9764], ["H", "2i", 0.4425, 0.9696, 0.5763], ["H", "2i", 0.4754, 0.2288, 0.878], ["H", "2i", 0.4758, 0.5238, 0.7967], ["H", "2i", 0.492, 0.8022, 0.7186], ["O", "2i", 0.1821, 0.2471, 0.4095], ["S", "2i", 0.1602, 0.8565, 0.2881]], "relaxed_in": "r²SCAN+rVV10", "before_relaxation": {"source": "a measured one from the Crystallography Open Database", "space_group": "P-1", "cell": {"a": 5.118, "b": 7.873, "c": 15.815, "alpha": 85.15, "beta": 88, "gamma": 76.37}, "sites": [["C", "2i", 0.0158, 0.2689, 0.4732], ["C", "2i", 0.0524, 0.1728, 0.5581], ["C", "2i", 0.1561, 0.1698, 0.9552], ["C", "2i", 0.1593, 0.7406, 0.7843], ["C", "2i", 0.1669, 0.4515, 0.8697], ["C", "2i", 0.1693, 0.7634, 0.3926], ["C", "2i", 0.174, 0.0059, 0.6832], ["C", "2i", 0.2488, 0.0403, 0.6014], ["C", "2i", 0.2557, 0.6022, 0.5211], ["C", "2i", 0.3232, 0.2955, 0.9206], ["C", "2i", 0.3227, 0.8693, 0.7478], ["C", "2i", 0.3266, 0.5848, 0.8367], ["C", "2i", 0.3658, 0.6238, 0.4395], ["C", "2i", 0.385, 0.4796, 0.5832], ["H", "2i", 0.0061, 0.2316, 0.9873], ["H", "2i", 0.0145, 0.8017, 0.8196], ["H", "2i", 0.0179, 0.5099, 0.9044], ["H", "2i", 0.0792, 0.6982, 0.738], ["H", "2i", 0.0914, 0.1202, 0.9091], ["H", "2i", 0.0917, 0.4118, 0.8217], ["H", "2i", 0.2646, 0.0778, 0.9913], ["H", "2i", 0.3098, 0.4668, 0.637], ["H", "2i", 0.375, 0.9275, 0.7938], ["H", "2i", 0.3995, 0.6268, 0.8846], ["H", "2i", 0.4042, 0.3347, 0.9676], ["H", "2i", 0.41, 0.9835, 0.5768], ["H", "2i", 0.4675, 0.2336, 0.8854], ["H", "2i", 0.4766, 0.5272, 0.8022], ["H", "2i", 0.4858, 0.8043, 0.7215], ["O", "2i", 0.1663, 0.2545, 0.412], ["S", "2i", 0.1413, 0.8625, 0.2924]]}}, "notes_on_the_results": {"notes": ["DFT reaches this structure both by itself and after a learned potential has taken the relaxation's first steps. No distortion of lower symmetry was looked for, except any that an order of spins or orbitals brings, so the crystal may be unstable against one.", "Its volume ends 8% smaller than in the measured structure from which it began. The calculation leaves out thermal and zero-point expansion.", "The strongest bonds, judged by their lengths, form separate C₂₈H₃₀O₂S₂ groups, and the shortest contact between those is H–H at 2.22 Å. Between atoms other than H it is C–C at 3.19 Å.", "No moments survive from a start with parallel spins.", "The band gap is indirect, from the zone-boundary point k = (0.5, 0, 0) to the zone-boundary point k = (0.5, 0.5, 0). The least direct gap lies at the zone-boundary point k = (0.5, 0, 0). Here k is in the reciprocal axes of the conventional cell.", "In our tests on crystals of molecules, so narrow a gap in r²SCAN+rVV10 was typically 25 to 40% narrower than HSE06's, which may itself be too narrow."]}, "run_times": {"relaxation_and_ground_state": ["The learned potential PET-MAD, first guess at the structure, which DFT may not use (62 atoms): 43 s on 4 vCPUs (AMD EPYC).", "r²SCAN+rVV10 single point, 2 runs (62 atoms, 18 k-points, spin-polarised): 12 to 13 s each on 16 vCPUs (AMD EPYC).", "r²SCAN+rVV10 relaxation, 5 runs (62 atoms): from 15 s (12 k-points, 10 steps) to 39 s (30 k-points, 13 steps) on 16 vCPUs (AMD EPYC), summing to 1.9 min.", "r²SCAN+rVV10 single point with band energies, 3 runs (62 atoms, 40 k-points): from 15 s (bands at 30 k-points) to 36 s (bands at 135 k-points) on 16 vCPUs (AMD EPYC), summing to 72 s.", "Together these used 58 vCPU-minutes."]}}